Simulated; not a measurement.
{"series": "Nb adatoms on faces of Ru", "what_changes": "the face", "about": "These values are gathered from the members' own records, and the series may have further members that aren't given here. A pair of members is compared in the methods that have both. The methods disagree on it if two put it in opposite orders, each by more than any stated margin, and it's otherwise too close to tell if one is within that margin. Signs are counted likewise. A percentage is null where the mean size is within the margin. Agreement between methods doesn't show that they're right.", "quantities": [{"quantity": "barrier for hopping, in the easiest direction, in eV", "methods_and_checks": ["Plane-wave PAW in the DFT code. Sites and paths were searched on a learned potential that was corrected to each member's first method, and were converged in every semilocal one, while any hybrid's values are single points. A barrier for hopping is the highest saddle on the lowest route that was found from the adatom's lowest site to a copy of it, less that site's energy. On flat faces, mostly of metals, r²SCAN+rVV10's barriers have a median error of 26% against 87 measurements, which misses our mark of 20%."], "members": [{"member": "Ru(0001)", "note": "Its own record lists a doubt.", "r²SCAN+rVV10": 0.521, "PBEsol": 0.512, "RPBE": 0.479}, {"member": "Ru(10-10)", "note": "Its own record lists a doubt.", "PBEsol": 0.247, "r²SCAN+rVV10": 0.286, "RPBE": 0.255}], "agreement": {"margin": 0.02, "all methods": {"on_each_member's_sign": {"agree": 2, "disagree": 0}, "on_each_pair's_order": {"agree": 1, "disagree": 0}}, "PBEsol against r²SCAN+rVV10": {"on_each_member's_sign": {"agree": 2, "disagree": 0}, "on_each_pair's_order": {"agree": 1, "disagree": 0}, "mean_difference": -0.024, "mean_absolute_difference_as_percent_of_the_mean_size": 5.9, "mean_absolute_difference_in_changes_between_members_as_percent_of_their_mean_size": 12.8}, "RPBE against r²SCAN+rVV10": {"on_each_member's_sign": {"agree": 2, "disagree": 0}, "on_each_pair's_order": {"agree": 1, "disagree": 0}, "mean_difference": -0.0365, "mean_absolute_difference_as_percent_of_the_mean_size": 9.0, "mean_absolute_difference_in_changes_between_members_as_percent_of_their_mean_size": 4.7}}}, {"quantity": "adsorption energy, in eV", "methods_and_checks": ["Plane-wave PAW in the DFT code. Sites and paths were searched on a learned potential that was corrected to each member's first method, and were converged in every semilocal one, while any hybrid's values are single points. An adsorption energy is from the clean slab and the free atom, and is negative where the atom binds. Against 26 measured adsorption energies of metal atoms, nearly all on metals, r²SCAN+rVV10's median error is 26% (0.53 eV; always guessing the measured median gives 15%), and it binds too strongly in 21. That misses our mark of 10%."], "members": [{"member": "Ru(0001)", "note": "Its own record lists a doubt.", "r²SCAN+rVV10": -6.864, "PBEsol": -7.657, "RPBE": -6.393}, {"member": "Ru(10-10)", "note": "Its own record lists a doubt.", "PBEsol": -7.951, "r²SCAN+rVV10": -7.089, "RPBE": -6.603}], "agreement": {"margin": 0.02, "all methods": {"on_each_member's_sign": {"agree": 2, "disagree": 0}, "on_each_pair's_order": {"agree": 1, "disagree": 0}}, "PBEsol against r²SCAN+rVV10": {"on_each_member's_sign": {"agree": 2, "disagree": 0}, "on_each_pair's_order": {"agree": 1, "disagree": 0}, "mean_difference": -0.827, "mean_absolute_difference_as_percent_of_the_mean_size": 11.9, "mean_absolute_difference_in_changes_between_members_as_percent_of_their_mean_size": 30.7}, "RPBE against r²SCAN+rVV10": {"on_each_member's_sign": {"agree": 2, "disagree": 0}, "on_each_pair's_order": {"agree": 1, "disagree": 0}, "mean_difference": 0.479, "mean_absolute_difference_as_percent_of_the_mean_size": 6.9, "mean_absolute_difference_in_changes_between_members_as_percent_of_their_mean_size": 6.7}}}]}